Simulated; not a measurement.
{"formula": "ZrTi3Ru4", "space_group": "Pmmm", "property": "Bader charges", "method": {"name": "r²SCAN, with Bader's analysis of the density", "program": "our DFT code", "known_error": "In our tests on over 100 crystals, our DFT code's and VASP's mean charges of an element differed by 0.01 e in the median, and by about 0.3 e at most, in perchlorates, where our DFT code's match a calculation with all the electrons."}, "notes": ["Sites are numbered by element in the order of the structure's list, and are given only where an element's atoms differ by 0.05 e or more.", "A Bader charge is not an oxidation state: in a salt it's usually smaller, and in an alloy it also counts how the atoms share the space.", "Our own script averages the atoms' charges, and gives any maximum of the density on a bond between two like atoms of a non-metal or metalloid to those atoms.", "Electrons between the atoms, as in an electride, count as an atom's unless the density has a maximum there."], "values": {"mean_charges_e": {"Zr": 1.54, "Ti": 1.45, "Ru": -1.47}, "charges_of_unlike_sites_e": {"Ru1": -1.5, "Ru2": -1.44, "Ru3": -1.47}, "mean_basin_volumes_Å3": {"Zr": 12.2, "Ti": 9.4, "Ru": 20.2}}, "structure": {"cell": {"a": 3.12, "b": 4.413, "c": 8.811}, "sites": [["Zr", "1a", 0, 0, 0], ["Ti", "1c", 0, 0, 0.5], ["Ti", "2r", 0, 0.5, 0.2569], ["Ru", "1f", 0.5, 0.5, 0], ["Ru", "1h", 0.5, 0.5, 0.5], ["Ru", "2s", 0.5, 0, 0.2596]], "relaxed_in": "r²SCAN", "starting_structure": "a calculated one from the Alexandria database"}, "ground_state": {"method": "r²SCAN", "program": "our DFT code", "energy_above_hull_meV_per_atom": 36, "magnetic_order": "none"}, "run_times": {"this_property": ["Our DFT code, r²SCAN single point with Bader charges (8 atoms, 704 k-points): 30 s on 4 vCPUs (AMD EPYC)."]}}